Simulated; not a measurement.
{"formula": "In3AlAs4", "space_group": "P-43m", "property": "a dopant's or impurity's charge states, levels and formation energy", "of": {"defect": "interstitial Ni"}, "series": ["Guests between the atoms in In3AlAs4 (P-43m)", "Ni between the atoms in different crystals"], "results": {"r²SCAN+rVV10": {"method": {"name": "r²SCAN+rVV10 supercell at one k-point, searched from several starting structures in PBEsol, corrected for its size, and set against HSE06's band edges, with the energies of the states that are stable or nearly so from a larger supercell of 96 atoms at four k-points", "program": "VASP 6.6.1 for the supercells and the alignment of the band edges, and our DFT code for the host's permittivities, gap in HSE06 and competing phases, with our own scripts for the search, the relaxations and the size correction", "known_error": "As it's run here, against 10 measured levels of interstitials (all in Si or Ge), this method was 0.08 eV off on average, or 7% of the gap (18% at worst), where guessing mid-gap is 27% off. Any that it didn't find in the gap (2) count as at its edge. That passed our mark. The tests of the method as it's run here weren't blind: the calculation, and our rules for which values count, were refined after results on those cases had been seen, though nothing was fitted to them. Formation energies were checked only for 8 interstitial 3d metals in Si, and were 0.43 eV (16%) from measured ones on average, and mostly too low.", "formation_energies": "They are VASP's, all lowered by 0.02 eV, which is our DFT code's difference from it on single points at a charge of +1, each with its own elements. That is because VASP's PAW files here are lighter."}, "values": {"host_band_gap_in_HSE06_eV": 1.04, "stable_charges": [1, 0], "transition_levels": [{"charges": "+1/0", "above_valence_band_eV": 0.54, "below_conduction_band_eV": 0.5}], "formation_energy_with_fermi_level_at_valence_band_top_eV": {"+2": 1.29, "+1": 1.26, "0": 1.8}, "formation_energy_with_fermi_level_in_mid_gap_eV": 1.78, "growth_for_these_energies": {"favours_the_defect": "most", "chemical_potentials_from_elements_at_0_K_eV": {"Ni": -0.38}, "in_equilibrium_with": ["the phases into which the crystal would decompose, in its place", "solid NiAs₂ from the Materials Project", "solid AlAs from the Materials Project", "solid NiAl from the Materials Project"]}, "unpaired_electrons": {"+1": 1, "0": 0}, "capture_of_a_carrier": {"charge_before": 0, "captures": "hole", "zero_phonon_line_eV": 0.54, "relaxation_energy_eV": 0.15, "mean_phonon_energy_meV": 24, "huang_rhys_factor": 6.5, "classical_barrier_to_nonradiative_capture_eV": 0.24, "emission_peak_if_radiative_eV": 0.38, "emission_width_at_300_K_eV": 0.22}}, "bader_charges": {"method": "Bader's partition of r²SCAN+rVV10's density in our DFT code, on VASP's structures and spins, in units of e. They are usually much smaller than formal charges.", "by_the_cell's_charge": {"+1": {"guest": 0.09, "nearest_neighbours": [{"element": "In", "count": 2, "mean_charge": 0.82, "in_the_perfect_crystal": 0.84}, {"element": "Al", "count": 1, "mean_charge": 2.08, "in_the_perfect_crystal": 2.08}, {"element": "As", "count": 3, "mean_charge": -1.11, "in_the_perfect_crystal": -1.15}]}, "0": {"guest": -0.16, "nearest_neighbours": [{"element": "In", "count": 2, "mean_charge": 0.81, "in_the_perfect_crystal": 0.84}, {"element": "Al", "count": 1, "mean_charge": 2.09, "in_the_perfect_crystal": 2.08}, {"element": "As", "count": 3, "mean_charge": -1.12, "in_the_perfect_crystal": -1.15}]}}}, "second_code": {"method": "Our DFT code repeated the stable states in r²SCAN+rVV10 as single points on VASP's structures and spins, with its own PAW files and its own energies of the elements. It then searched each for a lower electronic state, with the spin free and the atoms held. The structures, the band edges, any change in a larger supercell and any hydrogen-like estimate are taken from the first calculation, so those aren't checked.", "levels_above_valence_band": {"(+1/0)": {"VASP_eV": 0.54, "dft_eV": 0.57, "difference_as_percent_of_the_gap": 3.4}}, "formation_energy_from_the_elements_in_mid_gap": {"VASP_eV": 1.42, "dft_eV": 1.41, "difference_as_percent": -1.2}, "search_by_charge": {"+1": "It found no state more than 0.05 eV lower.", "0": "It found no state more than 0.05 eV lower."}}, "g0w0": {"method": "Our DFT code ran G₀W₀ from r²SCAN, without spin–orbit coupling, on the host's own cell, with a k-mesh of 3×3×3, and on the defect's closed shells, with the supercell's 48 sites and one k-point. A closed shell's quasiparticle gives the level with the atoms held, and our own code corrects that for the cell's size, taking its charge as a point. VASP's energy of the relaxation that follows is added where an electron leaves, and subtracted where one arrives. A level that takes several electrons at once is the mean of its steps. These levels weren't converged in the cell's size or checked against measurements, and a d or f level can depend strongly on the functional from which G₀W₀ starts.", "host's_gap_eV": 1.07, "levels": {"(+1/0)": {"r²SCAN+rVV10's_level_as_percent_of_HSE06's_gap": 52, "G₀W₀'s_level_above_its_valence_band_eV": 0.7, "as_percent_of_its_gap": 66, "steps": [{"from_charge": 0, "to_charge": 1, "G₀W₀'s_level_with_the_atoms_held_eV": 0.52, "r²SCAN+rVV10's_relaxation_energy_eV": 0.15, "change_in_a_larger_supercell_eV": 0.03}]}}}}, "HSE06": {"method": {"name": "HSE06 supercell at one k-point, with the atoms relaxed from where r²SCAN+rVV10 left them after a search in PBEsol, and corrected for its size, with r²SCAN+rVV10's changes of energy in a larger supercell of 96 atoms at four k-points", "program": "Our DFT code, after the semilocal runs in VASP 6.6.1, with our own scripts for the search, the relaxations and the size correction", "known_error": "As it's run here, against 9 measured levels of interstitials (all in Si or Ge), this method was 0.13 eV off on average, or 12% of the gap (28% at worst), where guessing mid-gap is 26% off. Any that it didn't find in the gap (2) count as at its edge. That missed our pass mark, since it lacked over a fifth of the levels. It gave no value for 1 more. The tests of the method as it's run here weren't blind: the calculation, and our rules for which values count, were refined after results on those cases had been seen, though nothing was fitted to them."}, "values": {"host_band_gap_eV": 1.04, "stable_charges": [1, 0], "transition_levels": [{"charges": "+1/0", "above_valence_band_eV": 0.97, "below_conduction_band_eV": 0.07}]}}, "DD-RSH-CAM": {"method": {"name": "DD-RSH-CAM supercell at one k-point, with the atoms relaxed from where r²SCAN+rVV10 left them after a search in PBEsol, and corrected for its size, with r²SCAN+rVV10's changes of energy in a larger supercell of 96 atoms at four k-points", "program": "Our DFT code, after the semilocal runs in VASP 6.6.1, with our own scripts for the search, the relaxations and the size correction", "known_error": "As it's run here, against 9 measured levels of interstitials (all in Si or Ge), this method was 0.23 eV off on average, or 20% of the gap (54% at worst), and mostly too high, where guessing mid-gap is 26% off. Any that it didn't find in the gap (2) count as at its edge. That missed our pass mark, since it lacked over a fifth of the levels. It gave no value for 1 more. The tests of the method as it's run here weren't blind: the calculation, and our rules for which values count, were refined after results on those cases had been seen, though nothing was fitted to them."}, "values": {"stable_charges": null, "transition_levels": null}}}, "agreement": "The functionals r²SCAN+rVV10 and HSE06 agree that this defect can turn positive (a donor level), and that it is stable at a charge of +1 and 0. A level counts here however deep it is, and needn't dope the crystal. The defect has no settled list of charges in DD-RSH-CAM. The one level that can be compared is (+1/0): r²SCAN+rVV10 and HSE06 put it 52% and 93% of the way up their gaps, and differ by 41% of the gap. Levels that aren't settled in DD-RSH-CAM are left out of this comparison, and may differ more. These results aren't independent: the hybrids start from r²SCAN+rVV10's structures and spins, or from each other's, and try no other charge, and r²SCAN+rVV10 takes HSE06's band edges.", "formation_energy_from_the_elements_in_mid_gap": {"about": "The guest comes from its element at 0 K, and any atom that it replaces returns to its own, so no compound limits their chemical potentials. The Fermi level is in the middle of HSE06's gap, and each method has its own lowest charge there. The elements have r²SCAN's structures and magnetic orders in each method, but for weak moments and moves worth under 0.05 eV, and any change that r²SCAN found in a larger supercell is added in each. Unless it's noted otherwise, the r²SCAN and rev-vdW-DF2 values are VASP's, shifted by our DFT code's difference from it on single points in r²SCAN. The HSE06 value comes from the same code and supercells as its levels, with no dispersion forces. The rev-vdW-DF2 value comes from single points in VASP on r²SCAN's structures and spins, at each charge within 0.5 eV of the lowest in r²SCAN. HSE06's and rev-vdW-DF2's formation energies haven't been checked against measurements. The charge in mid-gap is +1 in r²SCAN+rVV10, +1 in HSE06, 0 in rev-vdW-DF2. HSE06's value rests on elemental Ni, and a hybrid is poorly suited to a magnetic metal.", "r²SCAN+rVV10": {"program": "VASP, shifted towards our DFT code", "charge": 1, "energy_eV": 1.41}, "HSE06": {"program": "our DFT code", "charge": 1, "energy_eV": 0.74, "by_charge_with_fermi_level_at_valence_band_top_eV": {"+1": 0.23, "0": 1.19}}, "rev-vdW-DF2": {"program": "VASP, shifted towards our DFT code", "charge": 0, "energy_eV": 1.3}, "agreement": {"on_the_sign": "they agree", "spread_eV": 0.67, "spread_as_percent_of_the_mean_size": 58}}, "explaining_quantities": {"about": "These are for the first supercell, and the charges that came out stable, except those whose energy is only an estimate. Each functional relaxes from the last one's structure, and stops once it's predicted to gain under 8 meV more (16 in r²SCAN, after its first step), so distances may be a few hundredths of an Å off its own minimum, or still the last one's. One k-point can split bonds that should be equal, by as much as 6% for a soft centre in a narrow gap, and so a splitting of that size doesn't show a real distortion. A guest's move off its site may be false too. Orbitals are Kohn–Sham ones at the supercell's one k-point, which misses the band edges, and count from that functional's own valence-band top with no correction for the cell's charge, so they aren't transition levels. The nearest atoms needn't all be bonded.", "host_band_edges_on_r²SCAN+rVV10's_structure_with_the_mean_potentials_aligned": {"r²SCAN+rVV10": {"valence_band_top_eV": 0.0, "conduction_band_bottom_eV": 0.74}, "HSE06": {"valence_band_top_eV": -0.17, "conduction_band_bottom_eV": 0.87}}, "host_static_permittivity_in_r²SCAN_principal_values": [13.6, 13.6, 13.6], "r²SCAN+rVV10": {"moments_and_shares": "within VASP's atomic spheres", "by_charge": {"+1": {"nearest_atoms_Å": {"As": [2.37, 2.42, 2.43], "Al": [2.63], "In": [2.66, 2.68]}, "largest_move_of_a_host_atom_Å": 0.16, "the_cell's_moment_μB": 1, "moment_on_the_guest_μB": 0.66, "highest_filled_orbital": {"eV": -0.26, "percent_on_the_guest": 72}, "lowest_empty_orbital": {"eV": 0.5, "percent_on_the_guest": 69}}, "0": {"no_atom_moved_in_this_functional": true, "nearest_atoms_Å": {"As": [2.39, 2.4, 2.44], "Al": [2.5], "In": [2.61, 2.63]}, "largest_move_of_a_host_atom_Å": 0.09, "the_cell's_moment_μB": 0, "highest_filled_orbital": {"eV": 0.35, "percent_on_the_guest": 68}, "lowest_empty_orbital": {"eV": 1.97, "percent_on_the_guest": 7}}}}, "HSE06": {"moments_and_shares": "Hirshfeld's and Voronoi's, in our DFT code", "by_charge": {"+1": {"nearest_atoms_Å": {"As": [2.38, 2.44, 2.45], "Al": [2.64], "In": [2.68, 2.71]}, "largest_move_of_a_host_atom_Å": 0.17, "the_cell's_moment_μB": 1, "moment_on_the_guest_μB": 0.83, "highest_filled_orbital": {"eV": -0.53, "percent_on_the_guest": 9}, "lowest_empty_orbital": {"eV": 1.85, "percent_on_the_guest": 48}}, "0": {"nearest_atoms_Å": {"As": [2.4, 2.41, 2.46], "Al": [2.49], "In": [2.61, 2.62]}, "largest_move_of_a_host_atom_Å": 0.09, "the_cell's_moment_μB": 0, "highest_filled_orbital": {"eV": 0.16, "percent_on_the_guest": 40}, "lowest_empty_orbital": {"eV": 2.37, "percent_on_the_guest": 5}}}}}, "structure": {"host": {"relaxed_in": "r²SCAN+rVV10", "relaxed_by": "our DFT code", "cell": {"a": 5.973}, "sites": [["In", "3c", 0, 0.5, 0.5], ["Al", "1a", 0, 0, 0], ["As", "4e", 0.2392, 0.2392, 0.2392]], "starting_structure": "an ordered model of a disordered alloy, made by putting other elements into a structure from the Materials Project or the Crystallography Open Database and relaxing it with the learned potential PET-OMat"}, "defect_in_r²SCAN+rVV10": {"supercell_vectors_Å": [[-5.973, -5.973, 5.973], [-5.973, 5.973, 5.973], [-5.973, 0.0, -11.945]], "the_16_nearest_atoms_from_the_guest_by_charge_Å": {"+1": [["As", -2.06, 0.83, 0.81], ["As", 1.02, 0.85, -2.02], ["As", 1.04, -2.03, 0.83], ["Al", 2.51, -0.56, -0.54], ["In", -0.45, -0.6, 2.55], ["In", -0.48, 2.57, -0.59], ["As", -2.08, -2.01, -2.02], ["Al", -3.53, -0.6, -0.6], ["In", -0.52, -0.61, -3.59], ["In", -0.54, -3.59, -0.6], ["As", 3.92, 0.86, 0.88], ["In", 2.49, 2.41, 2.42], ["As", 1.08, 4.01, 0.9], ["As", 1.07, 0.89, 4.03], ["As", 3.92, -1.98, -1.99], ["In", -3.47, 2.42, 2.45]], "0": [["As", 0.92, 0.8, -2.06], ["As", 0.9, -2.07, 0.81], ["As", -2.17, 0.78, 0.8], ["Al", 2.36, -0.59, -0.58], ["In", -0.62, 2.47, -0.6], ["In", -0.62, -0.61, 2.48], ["As", -2.18, -2.05, -2.04], ["In", -0.62, -0.64, -3.61], ["Al", -3.62, -0.62, -0.62], ["In", -0.66, -3.64, -0.61], ["As", 3.81, 0.81, 0.84], ["In", 2.33, 2.35, 2.36], ["As", 0.94, 3.98, 0.85], ["As", 0.93, 0.84, 3.99], ["As", 3.79, -2.03, -2.01], ["In", -3.56, 2.37, 2.39]]}}}, "notes": {"on all the methods": ["Charges from +4 to −2 were calculated, in a supercell of 48 atoms whose images lie 10.3 Å apart. There, at one mean-value k-point, away from Γ, VASP relaxed 96 defect structures with PBEsol, and then, with r²SCAN+rVV10, the best at each charge that the defect held. A relaxation stops, often at its first step in the second functional, once it is predicted to gain under 4 meV more in the first or 8 meV in the second (16 after its first step), and that gain is counted. One that runs out of steps may have up to 50 meV left. The size correction (after Kumagai and Oba) uses a static permittivity of 13.6. Of the structures in PBEsol, 36 began from random places, at charges of +2, +1 and 0, and one of these came to no usable end. Where PBEsol left other forms near the best there, the lowest few were relaxed in r²SCAN+rVV10 too. Last, five in PBEsol began from the best structure of a nearby charge. That stage, with its finds carried to nearby charges, lowered the first supercell's own state by 0.23 eV at +4 and 0.20 eV at +2.", "Only its likeliest places and some random ones were calculated, so a lower one may have been missed.", "A guest that takes a host atom's site, and leaves that atom between the others, can count as this defect too, but the search often misses such forms. The values aren't compared with those of the two as separate defects, which may cost less.", "Every value leaves out spin–orbit coupling, which in r²SCAN+rVV10 narrows the host's gap by 0.10 eV (14%).", "The host was relaxed with its symmetry kept. On a coarser k-mesh that both codes took, VASP's gap with the supercell's PAW files differs from our DFT code's in HSE06 by −0.013 eV (−1.3%), and in DD-RSH-CAM by −0.074 eV (−6.4%). The conduction-band bottom is set by our DFT code's gap, so depths below it from VASP's cells would change by as much against VASP's own.", "DD-RSH-CAM's share of exact exchange comes from the electronic permittivity in r²SCAN, and wasn't made self-consistent. Fitted to the screening in the random-phase approximation on r²SCAN's bands, its inverse range is 1.17 Å⁻¹.", "The search can still miss a lower structure. In 91 settled defects of a random sample, twelve further random starting structures at each charge that they held lowered the least energy at some Fermi level by over 0.1 eV in 11, in r²SCAN's first supercell. The median of those falls was 0.4 eV (17% of the gap), and the largest 1.9 eV. Counting unstable charges too, 27 of 424 states fell by over 0.1 eV. This record's values include no such further random structures.", "At a charge of +4 and +2, the stage with random starts replaced the search's earlier state, for a gain of under 0.5 eV. That earlier state didn't go on to any larger supercell or hybrid, where it could be the lower. ", "To scale any error here, 0.1 eV is 9.6% of this crystal's gap in HSE06. The tests and other runs of ours that the methods' notes cite mostly used earlier builds of the programs."], "on r²SCAN+rVV10": ["Aligned by the mean electrostatic potential, HSE06's valence-band top lies 0.17 eV below r²SCAN+rVV10's, and its conduction-band bottom 0.13 eV above r²SCAN+rVV10's, whose gap is 0.74 eV with the supercell's settings. Unless it is said below, a deep level stays put while those edges move, so its depth changes by that edge's shift.", "With r²SCAN+rVV10, VASP also relaxed the states that are stable or nearly so in a larger supercell, of 96 atoms whose images lie 14.6 Å apart, and corrected them likewise. That changed their energies by −0.13 eV at +2, 0.00 eV at +1 and +0.03 eV at 0. In that cell they and the perfect crystal were last relaxed with four k-points in place of one, which by itself changed their energies by up to 0.06 eV. The results include those changes, while the structures and the relaxation that follows a capture are the first cell's. Any other charge takes the change of the nearest one that was repeated. Counting from the valence-band top, the first cell alone gave (+1/0) at 0.51 eV.", "At a charge of +1, with one unpaired electron and 75% of the atoms' spin on one Ni, it has 3 As at 2.37 to 2.43 Å, 1 Al at 2.63 Å and 2 In at 2.67 Å. At a charge of 0, it has 3 As at 2.39 to 2.44 Å, 1 Al at 2.50 Å and 2 In at 2.62 Å.", "These energies put the crystal 8 meV per atom above its competing phases of other formulas, which is within the functional's error, so it is taken as level with them, which narrows the chemical potentials' range or fixes them. From its element at 0 K, whatever else that would form, it costs 0.38 eV less.", "At a charge of 0 the defect can capture a hole from the valence-band top, which frees 0.54 eV. The atoms then move, by 2.1 amu^½ Å in mass-weighted distance, and give 0.15 eV to phonons, so the emission peaks at 0.38 eV. Of that relaxation, 0.04 eV is the correction for the cell's size, mostly for the ions' polarisation beyond it. The motion and its forces are only those within the cell. By the forces that set off that motion, the phonons' mean energy is 24 meV, and so the Huang–Rhys factor is 6.5. That makes the band 0.14 eV wide at half its height in the cold, and 0.22 eV at 300 K. The two states' parabolas cross 0.24 eV up, which is the classical barrier to capture without light. Any error in HSE06's gap passes into these energies. Stiff modes rule the phonons' mean energy, so the Huang–Rhys factor is a lower bound. This isn't the light of a transition within Ni's own d or f shells, which wasn't calculated. In our tests of an earlier version of this method in GaN, emission peaks were 0.15 to 0.9 eV too low, or 4 to 26% of its gap. This capture's relaxation rests on one k-point in the first supercell, and has no usable check on more. ", "Where Ni has a partly filled d or f shell, its levels are less sure, since r²SCAN misplaces such a shell.", "With the Fermi level at the valence-band top, the formation energy is 3.31 eV at a charge of +4, 3.92 eV at −1 and 5.73 eV at −2. By these runs those charges are never stable, and in a larger cell the defect may not keep them.", "The chemical potentials rest on energies at 0 K in r²SCAN+rVV10, by our DFT code, of the elements, the host and any competing phases, each relaxed within its symmetry and searched for lower magnetic states in small cells. Those phases were picked from lists of known and predicted crystals by earlier calculations and learned potentials' estimates, so one may have been missed. Unmeasured cells that seem to be only the host with a little of the guest weren't counted.", "Only the nearest neighbours are listed, so longer bonds may be left out."], "on HSE06": ["Our DFT code then relaxed the perfect cell and six of the defect's structures in HSE06, on the same lattice but without dispersion forces. The perfect cell's atoms hardly moved. The valence-band top and the gap of 1.04 eV are HSE06's by our DFT code for the crystal's own cell, whose atoms were relaxed likewise, but on a k-mesh and with its symmetry kept. That hardly changed the gap.", "At each structure's end our DFT code searched for a lower electronic state, with the net spin free. The atoms were held in that search, so it can miss a state that is lower only once they have moved. At a charge of +4 it found a state 0.06 eV lower, with a net moment of 0.0 μB, which isn't counted, since a carrier is in a band or a wide orbital there, which gains too much by exchange with itself in so small a cell.", "With r²SCAN+rVV10, VASP also relaxed the states that are stable or nearly so in a larger supercell, of 96 atoms whose images lie 14.6 Å apart, and corrected them likewise. That changed their energies by −0.13 eV at +2, 0.00 eV at +1 and +0.03 eV at 0. In that cell they and the perfect crystal were last relaxed with four k-points in place of one, which by itself changed their energies by up to 0.06 eV. HSE06 wasn't run in that cell, and its energies at those charges are given the same changes. Any other charge takes the change of the nearest one that was repeated.", "As the Fermi level rises through the gap, the defect's charge goes from +1 to 0. (+1/0) lies 0.97 eV above the valence-band top and 0.07 eV below the conduction-band bottom. No negative state was found to be stable in the gap.", "Counting from the valence-band top, the study from r²SCAN+rVV10's energies, in the same gap, has (+1/0) at 0.54 eV.", "At a charge of +1, with one unpaired electron and 82% of the atoms' spin on one Ni, it has 3 As at 2.38 to 2.45 Å, 1 Al at 2.64 Å and 2 In at 2.69 Å. At a charge of 0, it has 3 As at 2.40 to 2.46 Å, 1 Al at 2.49 Å and 2 In at 2.61 Å.", "The defect's own relaxation in HSE06 gained 0.22 eV at +4, 0.06 eV at +2, 0.03 eV at +1, 0.01 eV at 0, 0.01 eV at −1 and 0.01 eV at −2.", "Where Ni has a partly filled d or f shell, its levels are less sure, since its starting structures and spins come from semilocal functionals, and a hybrid too can misplace such a shell.", "Only the nearest neighbours are listed, so longer bonds may be left out."], "on DD-RSH-CAM": ["Our DFT code then relaxed the perfect cell and six of the defect's structures in DD-RSH-CAM, on the same lattice but without dispersion forces. The perfect cell's atoms hardly moved. The valence-band top and the gap of 1.15 eV are DD-RSH-CAM's by our DFT code for the crystal's own cell, whose atoms were relaxed likewise, but on a k-mesh and with its symmetry kept. That hardly changed the gap. DD-RSH-CAM's share of exact exchange falls from 100% at short range to 9% at long range, which is the inverse of the crystal's electronic permittivity, and is half way between at 0.4 Å.", "At each structure's end our DFT code searched for a lower electronic state, with the net spin free. The atoms were held in that search, so it can miss a state that is lower only once they have moved. At a charge of 0 that search didn't finish. At a charge of −2 the state that counts is that search's, with opposed moments and no net spin, and lies 0.40 eV below the state with no net spin from which the search began, which is part of its gain on relaxing.", "With r²SCAN+rVV10, VASP also relaxed the states that are stable or nearly so in a larger supercell, of 96 atoms whose images lie 14.6 Å apart, and corrected them likewise. That changed their energies by −0.13 eV at +2, 0.00 eV at +1 and +0.03 eV at 0. In that cell they and the perfect crystal were last relaxed with four k-points in place of one, which by itself changed their energies by up to 0.06 eV. DD-RSH-CAM wasn't run in that cell, and its energies at those charges are given the same changes. Any other charge takes the change of the nearest one that was repeated.", "Its levels in DD-RSH-CAM aren't settled, since not every run finished soundly.", "Counting from the valence-band top, the study from r²SCAN+rVV10's energies, in HSE06's gap of 1.0 eV, has (+1/0) at 0.54 eV. That puts (+1/0) 0.50 eV below HSE06's conduction-band bottom.", "These further numbers aren't settled. By DD-RSH-CAM's own states, at +4, +2, 0, −1 and −2, the charge is +2 throughout the gap."]}, "run_times": ["HSE06 single point, with a search for lower states, in our DFT code (48 atoms): 199 s on 8 vCPUs (AMD EPYC).", "HSE06 relaxation, with a search for lower states, in our DFT code, 8 runs (48 to 49 atoms): 180 to 6,738 s each on 8 vCPUs (AMD EPYC, Intel Xeon).", "HSE06 band edges of the host in our DFT code, 2 runs (8 atoms): 14 to 26 s each on 16 vCPUs (AMD EPYC, Intel Xeon).", "HSE06 relaxation of the host's own cell in our DFT code (8 atoms): 22 s on 8 vCPUs (Intel Xeon).", "DD-RSH-CAM single point, with a search for lower states, in our DFT code (48 atoms): 219 s on 8 vCPUs (AMD EPYC).", "DD-RSH-CAM relaxation, with a search for lower states, in our DFT code, 6 runs (48 to 49 atoms): 167 to 11,210 s each on 8 vCPUs (Intel Xeon).", "DD-RSH-CAM band edges of the host in our DFT code, 2 runs (8 atoms): 13 to 25 s each on 16 vCPUs (AMD EPYC, Intel Xeon).", "DD-RSH-CAM relaxation of the host's own cell in our DFT code (8 atoms): 57 s on 8 vCPUs (Intel Xeon).", "DD-RSH-CAM relaxation, with a search for lower states, in our DFT code, which ended unfinished: 21,633 s on 8 vCPUs (Intel Xeon).", "HSE06 single point of a reference in our DFT code (1 atoms): 94 s on 8 vCPUs (AMD EPYC).", "r²SCAN+rVV10 single point, with a search for lower states, in our DFT code, 3 runs (48 to 49 atoms): 69 to 183 s each on 8 vCPUs (Intel Xeon).", "r²SCAN+rVV10 single point of a reference in our DFT code (1 atoms): 5 s on 8 vCPUs (AMD EPYC).", "G₀W₀ of the host in our DFT code (8 atoms): 19 s on 16 vCPUs (Intel Xeon).", "G₀W₀ of a doped supercell in our DFT code (49 atoms): 266 s on 16 vCPUs (Intel Xeon)."]}